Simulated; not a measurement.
{"formula": "LaSiO3F", "space_group": "P-62c", "property": "piezoelectric response", "method": {"name": "r²SCAN, from the Berry phases and stresses of strained cells, the Born charges and the vibrations at Γ, at 0 K", "program": "dft", "known_error": "In our tests of r²SCAN on three crystals like wurtzite, d₃₃ was 2 to 20% from the measured one, and a soft crystal's coefficients, or those whose electrons' and atoms' parts largely cancel, can be much further off."}, "notes": ["The coefficients are the independent ones of one domain, in Voigt's notation, with x along a and y in the plane of a and b. e is for a held strain, and d for a free crystal.", "The remaining notes are on the crystal's structure and ground state.", "The gap in r²SCAN is typically 20 to 30% too narrow, by our tests."], "structure": {"cell": {"a": 7.082, "c": 10.892}, "sites": [["La", "6g", 0.3558, 0, 0], ["Si", "6h", 0.0468, 0.7751, 0.25], ["O", "6h", 0.2351, 0.0414, 0.25], ["O", "12i", 0.0772, 0.6815, 0.1232], ["F", "2a", 0, 0, 0], ["F", "4f", "1/3", "2/3", 0.5749]], "relaxed_in": "r²SCAN", "starting_structure": "a measured one from the Crystallography Open Database"}, "values": {"largest_longitudinal_e_C_per_m2": 0.65, "largest_longitudinal_d_pC_per_N": 8.0, "largest_shear_d_pC_per_N": 16.0, "size_of_hydrostatic_d_pC_per_N": 0.0, "largest_longitudinal_g_mV_m_per_N": 68.1, "largest_thickness_coupling_k2_percent": 2.2, "largest_shear_thickness_coupling_k2_percent": 8.9, "largest_clamped_film_e31f_C_per_m2": 1.0, "largest_harvesting_figure_GPa": 9.1, "e_C_per_m2": {"e11": -0.65}, "d_pC_per_N": {"d11": -8.0}, "elastic_constants_GPa": {"C11": 176, "C12": 94.4, "C13": 69.6, "C33": 205, "C44": 45.6}}, "ground_state": {"method": "r²SCAN", "program": "dft", "energy_above_hull_meV_per_atom": 0, "magnetic_order": "none"}, "notes_on_the_results": {"notes": ["The longitudinal e is largest in size along a, at −0.65 C/m². Of that, +0.05 comes from the electrons with the atoms held, and −0.70 from the atoms' shifts.", "A plate's most nearly longitudinal thickness vibration has a coupling k² of up to 2.2%, with the plate's normal along a. Along it, the static permittivity with the cell held is 12.1, and the stiffness against stretching is 176 GPa. A shear thickness vibration's k² is up to 8.9%, with the normal along the lattice's [1 −1 0]. Its motion is along (x, y, z) = (0.50, 0.87, 0.00), with an e of 0.65 C/m² in size and a stiffness at zero field of 40.6 GPa. The static permittivity along that normal is 12.1.", "In a film that its substrate holds in the plane, the transverse coefficient e₃₁,f, which is the charge on its faces for a stretch in the plane, is up to 1.00 C/m² in size, with the film's normal along a. With that normal, e₃₁,f is +1.00 C/m² for a stretch along (x, y, z) = (0.00, 1.00, 0.00), against +0.26 for one across that. Of the +1.00, −0.07 comes from the electrons with the atoms held, and +1.07 from the atoms' shifts. The harvesting figure e₃₁,f²/ε is up to 9.1 GPa, with the normal along a, where the film's relative permittivity is 12.4.", "In size, the largest longitudinal d is 8.0 pC/N, along a. The largest voltage coefficient g of a plate with electrodes on its faces, which is d over the free crystal's permittivity, both along its normal, is 68.1 mV m/N, along a. The largest shear coefficient of any cut is 16.0 pC/N in size, with the field along the lattice's [1 −1 0], and the shear in a plane that contains the field. The crystal isn't polar, so an equal pressure on all sides gives no polarisation."]}, "run_times": {"this_property": ["r²SCAN DFPT Γ-point phonons, permittivity and Born charges with their ground state (36 atoms, 48 k-points, further k-points of its own for the field's response): 2.5 min on 16 vCPUs (AMD EPYC).", "r²SCAN single point with Berry-phase polarisation, 3 runs (36 atoms, 48 k-points): 2.1 to 2.3 min each on 4 vCPUs (AMD EPYC), summing to 6.6 min.", "r²SCAN single point with Berry-phase polarisation, 2 runs (36 atoms, 48 k-points): 63 to 69 s each on 16 vCPUs (AMD EPYC).", "Together these used 1.7 vCPU-hours."]}}